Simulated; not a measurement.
{"material": "amorphous SiO₂/largely crystalline HfO₂ with an oxide layer of 50% Y and 50% Zr", "family": "dipole layers between amorphous silica and largely crystalline hafnia", "design": {"dopant": "Y", "codopant": "Zr", "share": 50}, "added_cations_1e14_per_cm2": {"Y": 3.63, "Zr": 3.63}, "method": "Learned potentials made this structure. NEP89 quenched the two films, and PET-MAD relaxed them, and then, with every mass set to 25 u, melted the middle of the stack at 5000 K, held it at 3200 K for 4.5 ps, cooled it to 1400 K in 9 ps and then to 100 K, and relaxed it. r²SCAN at 500 eV (PAW, Γ point, dipole correction) then relaxed it for up to 12 steps, towards 0.12 eV/Å. Atoms tagged 0 stayed where the potentials put them, and those tagged 2 moved as one body. The undoped stacks' and crystalline oxides' values were calculated beforehand in the DFT code, with the same PAW files. A threshold shift is the vacuum step of a blank, which is the same stack with a layer of HfO₂, less this stack's.", "check_against_measurements": "This method missed its check: for six elements, differences between mean shifts were 0.32 V off, where 0.25 was allowed and predicting no change gives 0.44. That supports a large change's direction, and not its size. The other quantities are unchecked. Measured with Y alone, in other stacks: −0.14 V for 0.1 nm of its oxide, and −0.22 V for 0.7 nm (Zheng et al., IEEE Transactions on Electron Devices, 2022). No measured shift was compared for Zr.", "limits": "There is no silicon channel, gate metal or fixed charge, and the layer was put at the interface by hand. The potentials have no explicit long-range electrostatics. PET-MAD's energies favour large dipoles more than r²SCAN's do, so it probably exaggerates differences between layers. The slab's free faces can set its gap. The melt's height is fixed by an assumed volume for each oxide, which the added thickness mostly repeats.", "note": "This is one small glass. Its step scatters from glass to glass by 0.6 to 1.2 V, depending on the layer, so only the mean of many is a prediction. A state's shares are as the DFT code divides it among the atoms, and another division would give other shares.", "zero_of_the_shifts": "The blank only adds HfO₂ to HfO₂, which should shift nothing, yet its vacuum step lies 0.26 ± 0.05 V from that of the stack with no layer, for an unknown cause. So the zero of these shifts is unsure by about that much, and those from the blank were mostly more negative than the measured ones.", "threshold_shift_of_all_cells_V": {"mean": -0.286, "standard_error": 0.068, "cells": 128, "mean_from_the_stack_with_no_layer": -0.021}, "r2SCAN": {"vacuum_step_hafnia_less_silica_eV": -2.311, "slab_gap_eV": 3.94, "highest_filled_state_shares": {"O": 0.95, "Si": 0.03, "Hf": 0.0, "Zr": 0.0, "Y": 0.02}, "lowest_empty_state_shares": {"O": 0.39, "Si": 0.0, "Hf": 0.61, "Zr": 0.0, "Y": 0.0}, "threshold_shift_V": 0.667, "largest_force_left_eV_per_angstrom": 0.103, "dopants": {"Y": {"effective_coordination_number": 5.4, "oxygen_bond_angstrom": 2.249, "share_of_its_oxygens_on_Si": 0.24, "share_of_its_oxygens_on_Hf": 0.71}, "Zr": {"effective_coordination_number": 5.16, "oxygen_bond_angstrom": 2.078, "share_of_its_oxygens_on_Si": 0.11, "share_of_its_oxygens_on_Hf": 0.83}}, "Si_O_Si_bridges": 44, "oxygens_on_one_Si": 9, "O_O_bonds": 0}, "structure_from_the_learned_potentials": {"cell_angstrom": [10.5, 10.5, 29.0], "elements": "O Si Si O O Si Si O O Si O O Si O O O O O Si O O O O O O O O O Si O O Si O O O Si Si O O O Si O O O Si O O Si O O Si Si Si O Si O O O O Si O O Si Si Si O Si Si O O O O O O Hf O Hf Hf O O O O Hf Hf O Hf O O O O O O Hf Hf O O Hf Hf O O Hf O O Hf Hf O O O O Hf Hf O O Hf O O Hf O O O O O Hf O O Hf O Hf O Hf O O O O Hf O O O Hf O O O O Hf Zr Zr O O O O O O O O Y O O O O Y Y Y O Zr O Zr", "tags": "0111010000010110100011110101010100000000111101111010001110010101110110011122112221212211122212112211221222211112112111221212121112222212112211211111111111111111111111", "positions_angstrom": [[0.079, 10.281, 7.599], [7.679, 3.001, 11.955], [7.434, 5.646, 10.574], [1.272, 3.547, 9.73], [1.404, 2.57, 7.395], [6.783, 3.266, 9.069], [5.028, 10.358, 6.963], [2.867, 2.865, 5.285], [10.083, 4.404, 7.619], [9.795, 4.608, 6.007], [2.537, 8.238, 8.368], [7.79, 2.665, 10.218], [1.362, 2.436, 5.774], [1.003, 7.276, 12.524], [5.143, 0.511, 10.985], [9.0, 10.304, 5.44], [8.579, 6.688, 10.061], [5.268, 10.115, 8.542], [1.043, 3.939, 8.195], [8.203, 4.44, 5.656], [0.219, 8.515, 10.082], [6.069, 6.262, 11.232], [8.72, 1.572, 12.269], [2.968, 0.415, 16.124], [4.459, 1.349, 6.66], [0.813, 2.146, 11.818], [0.972, 0.906, 5.383], [4.945, 8.301, 10.256], [0.024, 10.211, 5.962], [1.818, 4.653, 11.995], [4.045, 9.175, 6.43], [4.95, 2.131, 11.011], [6.815, 3.069, 7.439], [0.403, 8.743, 5.44], [2.076, 5.134, 7.8], [9.358, 0.05, 8.651], [3.682, 5.298, 8.022], [0.218, 3.483, 5.247], [10.279, 6.094, 5.558], [7.656, 1.917, 5.32], [4.648, 6.762, 10.647], [3.08, 9.937, 13.687], [8.025, 4.655, 11.746], [3.387, 2.607, 11.292], [0.621, 7.326, 6.18], [4.112, 5.639, 9.566], [2.946, 9.978, 10.263], [4.522, 9.862, 9.983], [8.527, 9.208, 9.057], [2.228, 7.192, 5.97], [4.014, 10.363, 14.894], [4.264, 2.882, 6.131], [7.805, 0.562, 6.185], [8.265, 0.832, 7.73], [10.131, 1.027, 11.58], [5.315, 2.73, 9.546], [6.955, 4.876, 9.237], [6.435, 10.212, 6.181], [4.238, 3.925, 7.388], [1.86, 6.232, 11.622], [4.31, 6.599, 7.269], [1.476, 6.403, 10.037], [3.308, 7.849, 6.979], [1.872, 3.215, 11.2], [1.154, 7.655, 9.042], [9.93, 0.776, 9.985], [7.058, 3.302, 5.868], [9.042, 8.239, 10.241], [3.403, 6.847, 11.74], [5.545, 3.432, 5.252], [0.199, 7.421, 7.765], [0.082, 10.248, 12.472], [1.905, 9.139, 17.986], [4.938, 1.189, 14.622], [4.232, 3.786, 22.227], [0.35, 3.789, 23.702], [5.834, 9.068, 19.56], [3.203, 0.163, 18.328], [5.647, 5.541, 21.744], [3.118, 5.536, 21.939], [2.792, 0.285, 23.75], [10.316, 1.11, 15.303], [6.895, 2.035, 23.328], [3.321, 3.896, 18.18], [8.369, 5.537, 21.94], [6.896, 9.035, 23.328], [7.406, 7.124, 14.078], [4.463, 0.297, 20.072], [4.555, 5.526, 18.071], [8.041, 7.285, 23.752], [5.601, 3.789, 23.7], [5.644, 2.039, 21.742], [8.54, 1.311, 14.54], [1.647, 9.034, 23.329], [4.837, 1.843, 17.943], [7.466, 2.435, 18.693], [1.646, 5.535, 23.33], [4.233, 7.287, 22.229], [4.513, 9.123, 18.078], [1.11, 3.628, 15.327], [1.646, 2.035, 23.328], [0.35, 0.289, 23.701], [9.804, 0.378, 20.004], [9.483, 3.786, 22.228], [9.482, 7.288, 22.228], [0.35, 7.291, 23.704], [0.396, 2.04, 21.744], [1.938, 5.438, 17.608], [1.815, 0.28, 19.863], [0.69, 5.582, 19.656], [5.751, 5.675, 19.666], [3.119, 9.035, 21.94], [6.196, 4.304, 15.556], [8.766, 3.809, 18.225], [8.042, 0.285, 23.75], [1.74, 7.259, 19.771], [0.577, 9.048, 19.583], [4.485, 7.311, 20.079], [2.791, 7.283, 23.752], [3.118, 2.038, 21.939], [9.726, 7.226, 20.109], [8.368, 9.037, 21.94], [0.718, 2.012, 19.652], [2.792, 3.785, 23.753], [2.155, 2.007, 18.07], [9.482, 0.287, 22.226], [9.941, 5.699, 18.018], [5.851, 1.865, 19.68], [7.003, 0.173, 19.71], [4.231, 0.287, 22.227], [5.6, 0.29, 23.7], [0.397, 5.541, 21.745], [8.368, 2.037, 21.938], [5.6, 7.29, 23.703], [6.882, 8.457, 15.58], [0.396, 9.04, 21.744], [1.871, 3.87, 19.726], [6.034, 2.711, 12.097], [6.897, 5.535, 23.329], [5.647, 9.039, 21.745], [7.622, 6.722, 16.519], [9.794, 3.787, 20.024], [8.042, 3.785, 23.752], [1.419, 1.91, 16.146], [7.779, 5.223, 14.841], [0.297, 5.206, 16.107], [4.76, 3.749, 19.968], [7.454, 5.174, 18.81], [9.896, 6.267, 14.762], [7.399, 1.497, 16.13], [3.534, 3.281, 16.291], [9.01, 4.179, 16.219], [7.162, 9.012, 17.604], [8.214, 9.708, 14.698], [9.435, 8.155, 13.46], [7.974, 3.221, 13.736], [8.545, 8.639, 11.683], [9.69, 8.92, 18.118], [6.972, 7.423, 19.742], [3.2, 7.339, 18.191], [8.484, 0.372, 18.074], [2.012, 9.301, 12.022], [5.03, 9.139, 15.323], [8.416, 7.3, 18.334], [10.173, 2.154, 17.857], [5.429, 2.528, 15.979]]}, "structure_after_r2SCAN": {"cell_angstrom": [10.5, 10.5, 29.0], "elements": "O Si Si O O Si Si O O Si O O Si O O O O O Si O O O O O O O O O Si O O Si O O O Si Si O O O Si O O O Si O O Si O O Si Si Si O Si O O O O Si O O Si Si Si O Si Si O O O O O O Hf O Hf Hf O O O O Hf Hf O Hf O O O O O O Hf Hf O O Hf Hf O O Hf O O Hf Hf O O O O Hf Hf O O Hf O O Hf O O O O O Hf O O Hf O Hf O Hf O O O O Hf O O O Hf O O O O Hf Zr Zr O O O O O O O O Y O O O O Y Y Y O Zr O Zr", "tags": "0111010000010110100011110101010100000000111101111010001110010101110110011122112221212211122212112211221222211112112111221212121112222212112211211111111111111111111111", "positions_angstrom": [[0.079, 10.281, 7.599], [7.65, 3.046, 11.893], [7.418, 5.69, 10.529], [1.245, 3.568, 9.736], [1.404, 2.57, 7.395], [6.753, 3.296, 9.048], [5.028, 10.358, 6.963], [2.867, 2.865, 5.285], [10.083, 4.404, 7.619], [9.795, 4.608, 6.007], [2.537, 8.238, 8.368], [7.78, 2.714, 10.187], [1.362, 2.436, 5.774], [1.013, 7.32, 12.489], [5.126, 0.542, 10.983], [9.0, 10.304, 5.44], [8.595, 6.69, 10.019], [5.268, 10.115, 8.542], [1.043, 3.939, 8.195], [8.203, 4.44, 5.656], [0.219, 8.529, 10.061], [6.075, 6.338, 11.185], [8.701, 1.598, 12.194], [3.014, 0.529, 15.89], [4.459, 1.349, 6.66], [0.798, 2.167, 11.815], [0.972, 0.906, 5.383], [4.845, 8.345, 10.278], [0.024, 10.211, 5.962], [1.779, 4.674, 12.004], [4.045, 9.175, 6.43], [4.919, 2.158, 10.992], [6.815, 3.069, 7.439], [0.403, 8.743, 5.44], [2.076, 5.134, 7.8], [9.358, 0.05, 8.651], [3.682, 5.298, 8.022], [0.218, 3.483, 5.247], [10.279, 6.094, 5.558], [7.656, 1.917, 5.32], [4.625, 6.788, 10.635], [3.088, 10.007, 13.489], [7.988, 4.712, 11.72], [3.367, 2.648, 11.286], [0.621, 7.326, 6.18], [4.102, 5.649, 9.567], [2.916, 10.1, 10.166], [4.494, 9.915, 9.962], [8.53, 9.198, 9.005], [2.228, 7.192, 5.97], [4.044, 10.437, 14.674], [4.264, 2.882, 6.131], [7.805, 0.562, 6.185], [8.265, 0.832, 7.73], [10.123, 1.057, 11.546], [5.295, 2.745, 9.525], [6.917, 4.907, 9.209], [6.435, 10.212, 6.181], [4.238, 3.925, 7.388], [1.859, 6.248, 11.619], [4.31, 6.599, 7.269], [1.483, 6.42, 10.035], [3.308, 7.849, 6.979], [1.852, 3.244, 11.199], [1.156, 7.656, 9.028], [9.935, 0.798, 9.962], [7.058, 3.302, 5.868], [9.04, 8.242, 10.191], [3.41, 6.816, 11.755], [5.545, 3.432, 5.252], [0.199, 7.421, 7.765], [0.056, 10.271, 12.434], [1.941, 9.285, 17.714], [5.003, 1.23, 14.386], [4.301, 3.927, 21.955], [0.419, 3.93, 23.429], [5.893, 9.188, 19.286], [3.262, 0.3, 18.074], [5.716, 5.682, 21.472], [3.187, 5.676, 21.667], [2.861, 0.425, 23.477], [10.309, 1.155, 15.163], [6.964, 2.176, 23.055], [3.37, 4.047, 17.896], [8.438, 5.677, 21.667], [6.965, 9.175, 23.055], [7.394, 7.195, 13.886], [4.516, 0.434, 19.81], [4.608, 5.672, 17.796], [8.11, 7.425, 23.479], [5.67, 3.93, 23.427], [5.714, 2.18, 21.47], [8.543, 1.336, 14.395], [1.716, 9.174, 23.056], [4.896, 1.944, 17.672], [7.536, 2.566, 18.487], [1.715, 5.676, 23.057], [4.302, 7.427, 21.956], [4.553, 9.253, 17.82], [1.127, 3.7, 15.118], [1.715, 2.176, 23.055], [0.42, 0.429, 23.428], [9.86, 0.518, 19.739], [9.552, 3.927, 21.955], [9.552, 7.428, 21.955], [0.419, 7.431, 23.431], [0.465, 2.18, 21.471], [1.986, 5.558, 17.33], [1.872, 0.413, 19.607], [0.752, 5.716, 19.387], [5.796, 5.809, 19.394], [3.188, 9.176, 21.667], [6.212, 4.429, 15.389], [8.81, 3.936, 17.98], [8.111, 0.425, 23.478], [1.798, 7.393, 19.481], [0.63, 9.184, 19.303], [4.536, 7.448, 19.803], [2.86, 7.423, 23.48], [3.187, 2.178, 21.666], [9.789, 7.359, 19.843], [8.437, 9.177, 21.667], [0.783, 2.15, 19.39], [2.861, 3.926, 23.48], [2.223, 2.149, 17.83], [9.551, 0.427, 21.954], [9.994, 5.816, 17.759], [5.896, 1.998, 19.407], [7.046, 0.303, 19.45], [4.3, 0.427, 21.954], [5.669, 0.431, 23.428], [0.466, 5.681, 21.472], [8.437, 2.178, 21.665], [5.669, 7.43, 23.43], [6.87, 8.51, 15.374], [0.466, 9.18, 21.471], [1.936, 4.014, 19.462], [6.009, 2.765, 12.053], [6.966, 5.676, 23.056], [5.716, 9.18, 21.472], [7.676, 6.817, 16.304], [9.855, 3.927, 19.766], [8.111, 3.926, 23.479], [1.423, 1.995, 15.935], [7.791, 5.291, 14.615], [0.333, 5.307, 15.851], [4.808, 3.885, 19.694], [7.51, 5.308, 18.573], [9.895, 6.332, 14.521], [7.41, 1.59, 15.97], [3.585, 3.386, 16.029], [9.049, 4.277, 15.982], [7.181, 9.103, 17.394], [8.212, 9.766, 14.57], [9.459, 8.238, 13.348], [7.945, 3.25, 13.636], [8.506, 8.69, 11.6], [9.732, 9.046, 17.856], [7.027, 7.542, 19.514], [3.246, 7.48, 17.89], [8.518, 0.487, 17.828], [1.981, 9.334, 11.881], [5.014, 9.188, 15.122], [8.46, 7.412, 18.098], [10.246, 2.302, 17.6], [5.461, 2.625, 15.713]]}, "run_times": ["melt and quench of 2 cells with the learned potential PET-MAD, 64 runs (166 atoms): 2,063 to 6,118 s each on 4 vCPUs (AMD EPYC, Intel Xeon).", "r²SCAN relaxation, 128 runs (166 atoms): 125 to 1,102 s each on 16 vCPUs (AMD EPYC, Intel Xeon).", "HSE06 single point, 4 runs (166 atoms): 423 to 1,475 s each on 16 vCPUs (AMD EPYC, Intel Xeon)."]}